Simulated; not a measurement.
{"formula": "SbP5", "space_group": "P2_1/m", "property": "Mössbauer parameters", "of": {"nucleus": "121Sb"}, "method": {"name": "r²SCAN", "program": "dft", "known_error": "In our tests its isomer shifts missed 16 measured ones by 0.5 mm/s on average, and its quadrupole couplings missed 83 measured ones of various elements, three of them Sb's, by 10% in the median."}, "notes": ["The parameters are for atoms at rest. Velocities are for the γ ray of 37.13 keV. The coupling is eQVzz, for the ground level's tabulated quadrupole moment Q of −543 mb (Stone, IAEA, INDC(NDS)-0833, 2021).", "The isomer shift is against InSb, from the density at the nucleus by a straight line that is fitted to the measured shifts of 16 sites. In our tests that line put InSb itself at +0.47 mm/s, and not at zero. How well it ranks similar crystals hasn't been tested.", "Spin–orbit coupling is left out, which can move the gradients at and beside Sb. In our tests it moved some heavy elements' by next to nothing, and Bi's in Bi₂Se₃ by over half.", "Where the asymmetry is near 1, the signs and Vzz's axis say little."], "values": {"sites": {"Sb": {"isomer_shift_mm_per_s": -5.46, "quadrupole_coupling_mm_per_s": 5.05, "Vzz_1e21_V_per_m2": -11.5, "asymmetry": 0.89, "Vzz_axis": "at 19° to its shortest bond (to P)"}}}, "structure": {"cell": {"a": 4.856, "b": 9.534, "c": 5.757, "beta": 103.82}, "sites": [["Sb", "2e", -0.0358, 0.25, 0.4714], ["P", "2e", 0.2993, 0.25, 0.907], ["P", "4f", 0.2886, 0.515, 0.3835], ["P", "4f", 0.3707, 0.587, 0.0443]], "relaxed_in": "r²SCAN", "starting_structure": "a calculated one from the Open Quantum Materials Database"}, "ground_state": {"method": "r²SCAN", "program": "dft", "energy_above_hull_meV_per_atom": 94, "magnetic_order": "none"}, "notes_on_the_results": {"notes": ["By Löwdin's projections, Sb's valence shell holds 1.87 s and 2.68 p electrons, of which the p orbital along the axis of Vzz holds 0.94 electrons, and the two across it 0.87 each on average. These counts move charge from anions to cations, so they compare only between sites with like neighbours, and to about 0.03 electron. In our tests an imbalance of under 0.2 electron followed the gradient poorly. In a few test crystals an s electron was worth about −19 mm/s of shift, and a p electron +1."]}, "run_times": {"this_property": ["r²SCAN single point with electric field gradients, 2 runs (12 atoms): 11 s (336 k-points) and 18 s (780 k-points) on 16 vCPUs (Intel Xeon).", "r²SCAN single point (12 atoms, 336 k-points): 17 s on 16 vCPUs (Intel Xeon).", "Together these used 12 vCPU-minutes."]}}